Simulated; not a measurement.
{"material": "amorphous Ge₃₁Se₄₆S₂₃", "family": "infrared chalcogenide glasses", "design": {"base": "Se", "second": "Ge", "second_percent": 31, "third": "S", "third_percent": 23, "fourth": null, "fourth_percent": 0}, "nominal_atomic_percent": {"Ge": 31.0, "S": 23.0, "Se": 46.0}, "method": "A learned potential (a NEP) cooled 6 melts of about 100 atoms (starting temperature 1200 K) at 0.7 K/ps, under 0.3 GPa, and another, PET-MAD, annealed them. r²SCAN+rVV10 then relaxed each glass's atoms and volume at 0 K. The melts were cooled under a load, which was chosen to bring six trial glasses near their measured densities. So fast a quench leaves more disorder than a real glass has, and the composition may really crystallise or unmix. VASP then calculated the cells in r²SCAN+rVV10 at one k-point, without spin. A cell counts as relaxed if no force is over 0.15 eV/Å. A learned potential proposes how the ions follow a strain or a field, and directions in which it slides are pinned. That can leave one cell's modulus a fifth too high. The moduli are Voigt's averages, an upper bound. Neighbours are counted within 0.4 Å of the sum of their covalent radii but not across four-membered rings, and their means are over the atoms. The mean bond length averages each kind of bond's median. The formation energy is from the elements' crystals and molecules, whose runs had their own cutoff and k-meshes, with no correction. The electrons' responses are plain r²SCAN's. The spectrum is of independent electrons on a finer mesh, with the empty bands raised by HSE06's shift. Tauc's line is fitted where α is 100,000 to 400,000 per cm. The index is at 1550 nm, from that spectrum alone. The index leaves out the defects' absorption, below the Tauc gap or under 0.25 eV in r²SCAN. A nearly gapless cell's index can be a fifth from the others'.", "check_against_measurements": {"summary": "Against measurements on chalcogenide films and glasses, this method's mean error, and its root-mean-square error in a change, were: density 3% low and 4% (32 cases, and 1 with no value); Young's modulus 14% low and 20% (32 cases); index 7% high and 11% (18 cases); dielectric constant κ 4% high and 24% (8 cases, and 2 with no value); Tauc gap 22% low and 29% (27 cases). Over amorphous materials of all sorts, they were 1% high and 2% for 50 bond lengths, and 1% high and 13% for 53 coordination numbers. Between like materials the Tauc gap did no better than predicting no change. There were too few cases to judge dielectric constant κ. No formation energy or thermal conductivity was compared.", "properties": {"density": {"bar": "met", "least_change_taken_as_resolved": "10%"}, "Young's modulus": {"bar": "missed, with an error in a change of 20%, against a bar of 13% and 44% for predicting no change", "least_change_taken_as_resolved": "22%"}, "refractive index": {"bar": "missed, with an error in a change of 11%, against a bar of 3.5% and 22% for predicting no change", "least_change_taken_as_resolved": "13%"}, "mean bond length": {"bar": "missed, with an error in a change of 2.7% among films, against a bar of 2% and 22% for predicting no change", "least_change_taken_as_resolved": "4%"}, "mean coordination number": {"bar": "missed, with an error in a change of 13% (15% among films), against a bar of 10% and 69% for predicting no change", "least_change_taken_as_resolved": "17%"}}, "failed": {"Tauc gap, between like materials": "an error in a change of 29%, against a bar of 9% and 24% for predicting no change"}}, "remarks": ["Tauc's line is fitted to the cells' mean r²SCAN spectrum of independent electrons, raised by that much, where α is 100,000 to 400,000 cm⁻¹."], "density_g_per_cm3": {"mean": 3.552, "standard_error": 0.055, "cells": 6}, "youngs_modulus_gpa": {"mean": 14.08, "standard_error": 1.127, "cells": 5}, "refractive_index": {"mean": 2.289, "standard_error": 0.025, "cells": 4}, "static_dielectric_constant": {"mean": 6.955, "standard_error": 0.18, "cells": 3}, "tauc_gap_ev": {"mean": 1.676, "standard_error": 0.075, "cells": 4}, "mean_coordination": {"mean": 2.623, "standard_error": 0.003, "cells": 6}, "mean_bond_length_angstrom": {"mean": 2.326, "standard_error": 0.001, "cells": 6}, "formation_energy_ev_per_atom": {"mean": -0.218, "standard_error": 0.003, "cells": 6}, "reuss_lower_bound_on_youngs_modulus_gpa": 11.008, "neighbours": {"Ge": {"S": {"number": 1.435, "median_distance_angstrom": 2.238}, "Se": {"number": 2.554, "median_distance_angstrom": 2.376}}, "S": {"Ge": {"number": 1.935, "median_distance_angstrom": 2.238}, "Se": {"number": 0.058, "median_distance_angstrom": 2.213}}, "Se": {"Ge": {"number": 1.721, "median_distance_angstrom": 2.376}, "S": {"number": 0.029, "median_distance_angstrom": 2.213}, "Se": {"number": 0.261, "median_distance_angstrom": 2.343}}}, "spectrum": {"note": "Near and below the gap it includes the defect states that so fast a quench leaves.", "photon_energy_ev": [0.7, 1.2, 1.7, 2.2, 2.7, 3.2, 3.7, 4.2, 4.7], "epsilon_2": [0.0, 0.004, 0.04, 0.668, 1.082, 2.799, 4.083, 4.342, 4.28]}, "notes_on_the_results": {"remarks": ["Cell 2 gave no ions' response. The learned potential, which proposes the ions' moves, kept sliding into other minima.", "Cell 2 gave no elastic constants. The learned potential, which proposes the ions' moves, kept sliding into other minima.", "HSE06's highest filled and lowest empty levels at Γ, which may be a defect's, lie 1.48, 1.88, 2.16, 1.23 eV apart in the cells. It puts the six levels on each side of the gap 0.63 eV further apart, on average, than r²SCAN does.", "The cells' own indices are 2.288, 2.343, 2.221, 2.303, and those cells' mean density is 3.604 g/cm³."]}, "run_times": ["melt and quench on a learned NEP in LAMMPS, and an anneal on PET-MAD-S 1.6, 6 runs (100 atoms): 775 to 872 s each on 4 vCPUs (AMD EPYC).", "r²SCAN+rVV10 relaxation in VASP, 6 runs (100 atoms): 396 to 4,113 s each on 16 vCPUs (AMD EPYC, Intel Xeon).", "r²SCAN response to a field in VASP, 4 runs (100 atoms): 1,094 to 3,091 s each on 16 vCPUs (AMD EPYC, Intel Xeon).", "r²SCAN+rVV10 force constants in VASP, 3 runs (100 atoms): 518 to 1,166 s each on 16 vCPUs (AMD EPYC, Intel Xeon).", "r²SCAN+rVV10 elastic constants in VASP, 5 runs (100 atoms): 1,101 to 2,342 s each on 16 vCPUs (AMD EPYC, Intel Xeon).", "HSE06 levels in VASP, 4 runs (100 atoms): 143 to 276 s each on 16 vCPUs (AMD EPYC, Intel Xeon).", "r²SCAN optical spectrum in VASP, 4 runs (100 atoms): 447 to 674 s each on 16 vCPUs (AMD EPYC).", "r²SCAN+rVV10 force constants in VASP, with no result: 335 s on 16 vCPUs (AMD EPYC).", "r²SCAN+rVV10 elastic constants in VASP, with no result: 337 s on 16 vCPUs (AMD EPYC)."]}